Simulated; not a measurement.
{"formula": "Nb2AuAl", "space_group": "P4/mmm", "property": "Bader charges", "method": {"name": "r²SCAN, with Bader's analysis of the density", "program": "our DFT code", "known_error": "In our tests on over 100 crystals, our DFT code's and VASP's mean charges of an element differed by 0.01 e in the median, and by about 0.3 e at most, in perchlorates, where our DFT code's match a calculation with all the electrons."}, "notes": ["A Bader charge is not an oxidation state: in a salt it's usually smaller, and in an alloy it also counts how the atoms share the space.", "Our own script averages the atoms' charges, and gives any maximum of the density on a bond between two like atoms of a non-metal or metalloid to those atoms.", "Electrons between the atoms, as in an electride, count as an atom's unless the density has a maximum there.", "The values leave out spin–orbit coupling."], "values": {"mean_charges_e": {"Nb": 0.62, "Au": -2.04, "Al": 0.8}, "mean_basin_volumes_Å3": {"Nb": 15.8, "Au": 24.8, "Al": 11.3}}, "structure": {"cell": {"a": 3.9, "c": 4.449}, "sites": [["Nb", "2e", 0, 0.5, 0.5], ["Au", "1a", 0, 0, 0], ["Al", "1c", 0.5, 0.5, 0]], "relaxed_in": "r²SCAN", "starting_structure": "a calculated one from the Alexandria database"}, "ground_state": {"method": "r²SCAN", "program": "our DFT code", "energy_above_hull_meV_per_atom": 34, "magnetic_order": "none"}, "notes_on_the_results": {"notes": ["The remaining notes are on the crystal's structure and ground state.", "The crystal lies 34 meV per atom above another structure of this formula, one built by analogy with a form of V₂AuAl, in space group I4/mmm."]}, "run_times": {"this_property": ["Our DFT code, r²SCAN single point with Bader charges (4 atoms, 3,136 k-points): 10 s on 4 vCPUs (AMD EPYC)."]}}